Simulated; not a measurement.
{"material": "amorphous SiO₂/largely crystalline HfO₂ with an oxide layer of Be, at 3.6×10¹⁴ cations/cm²", "family": "thinner and thicker dipole layers between amorphous silica and largely crystalline hafnia", "design": {"dopant": "Be", "codopant": null, "share": 50, "cations": 4}, "added_cations_1e14_per_cm2": {"Be": 3.63}, "method": "Learned potentials made this structure. NEP89 quenched the two films, and PET-MAD relaxed them, and then, with every mass set to 25 u, melted the middle of the stack at 5000 K, held it at 3200 K for 4.5 ps, cooled it to 1400 K in 9 ps and then to 100 K, and relaxed it. r²SCAN at 500 eV (PAW, Γ point, dipole correction) then relaxed it for up to 12 steps, towards 0.12 eV/Å. Atoms tagged 0 stayed where the potentials put them, and those tagged 2 moved as one body. The undoped stacks' and crystalline oxides' values were calculated beforehand in the DFT code, with the same PAW files. A threshold shift is the vacuum step of a blank, which is the same stack with a layer of HfO₂, less this stack's. The blank's layer has as many cations as this one. What HSE06 adds to the blank is taken from a blank with eight. No cell was tested for whether bonds still join the silica to the hafnia.", "check_against_measurements": "At this dose the method failed its check. With La, Al and Y, mean shifts from the blank were 0.165 V off, where predicting no shift gives 0.166, though the three came out in the measured order. From the stack with no layer, which wasn't the check's zero, they were 0.05 V off. The measured values were interpolated or scaled from other doses, and the other elements and quantities are unchecked at this one. No measured shift was compared for Be.", "limits": "There is no silicon channel, gate metal or fixed charge, and the layer was put at the interface by hand. The potentials have no explicit long-range electrostatics. PET-MAD's energies favour large dipoles more than r²SCAN's do, so it probably exaggerates differences between layers. The slab's free faces can set its gap. The melt's height is fixed by an assumed volume for each oxide, which the added thickness mostly repeats.", "note": "This is one small glass. Its step scatters from glass to glass by 0.6 to 1.2 V, depending on the layer, so only the mean of many is a prediction. A state's shares are as the DFT code divides it among the atoms, and another division would give other shares.", "zero_of_the_shifts": "The blank only adds HfO₂ to HfO₂, which should shift nothing, yet its vacuum step lies 0.21 ± 0.05 V from that of the stack with no layer, for an unknown cause. So the zero of these shifts is unsure by about that much, and those from the blank were mostly more negative than the measured ones.", "threshold_shift_of_all_cells_V": {"mean": 0.007, "standard_error": 0.064, "cells": 128, "mean_from_the_stack_with_no_layer": 0.22}, "r2SCAN": {"vacuum_step_hafnia_less_silica_eV": -1.906, "slab_gap_eV": 4.016, "highest_filled_state_shares": {"O": 0.94, "Si": 0.04, "Hf": 0.0, "Be": 0.02}, "lowest_empty_state_shares": {"O": 0.39, "Si": 0.0, "Hf": 0.61, "Be": 0.0}, "threshold_shift_V": 0.948, "largest_force_left_eV_per_angstrom": 0.077, "dopants": {"Be": {"effective_coordination_number": 3.43, "oxygen_bond_angstrom": 1.586, "share_of_its_oxygens_on_Si": 0.38, "share_of_its_oxygens_on_Hf": 0.85}}, "Si_O_Si_bridges": 42, "oxygens_on_one_Si": 12, "O_O_bonds": 0}, "structure_from_the_learned_potentials": {"cell_angstrom": [10.5, 10.5, 27.0], "elements": "O O O Si O O Si Si O O O O O O Si O O Si Si O O O Si O O Si Si Si Si O O O Si Si O O O O O O O O O Si O Si O O O O O O Si Si Si O Si O Si O Si O O Si O Si Si O O O O O O O Hf O O O Hf O O O Hf O O O O Hf Hf Hf O Hf Hf Hf O Hf Hf O Hf O Hf Hf O O O Hf Hf O O O O O Hf O O O Hf O O O Hf Hf O Hf O Hf Hf O O O O O O O O O Hf O O O O O O O O Be Be O Be O Be O", "tags": "00101011101100111000011000001111010101111000110011001100011111110000110021212221121112122211212111211121221221111212221222212111111222112222121211111111", "positions_angstrom": [[1.993, 1.491, 8.812], [4.124, 2.274, 7.415], [2.791, 7.475, 13.489], [9.264, 4.665, 5.891], [7.983, 0.587, 12.343], [5.684, 2.677, 5.384], [6.178, 9.928, 8.702], [3.132, 3.014, 11.404], [8.57, 9.444, 10.354], [8.797, 4.752, 7.446], [4.2, 9.807, 13.478], [1.246, 5.927, 9.738], [2.145, 7.383, 7.875], [10.11, 0.345, 8.568], [6.762, 5.218, 10.73], [6.108, 8.502, 14.76], [3.556, 3.205, 9.804], [0.971, 0.713, 7.805], [4.201, 2.12, 5.81], [4.209, 0.537, 5.447], [8.827, 8.846, 5.901], [4.25, 2.716, 12.558], [10.069, 9.845, 9.904], [0.707, 1.694, 6.522], [6.186, 9.282, 5.88], [2.077, 8.446, 6.643], [9.853, 7.606, 6.21], [4.667, 9.713, 6.268], [5.436, 3.72, 13.022], [3.975, 8.352, 11.3], [8.293, 5.093, 11.301], [6.788, 4.831, 9.138], [0.854, 7.152, 8.84], [9.162, 3.718, 11.1], [7.365, 2.613, 7.515], [5.886, 4.177, 11.544], [4.688, 10.034, 7.857], [1.868, 9.758, 12.565], [0.748, 6.298, 12.271], [0.544, 8.534, 9.778], [6.426, 9.056, 11.855], [10.065, 7.369, 7.837], [2.804, 2.816, 5.236], [7.881, 3.848, 8.432], [6.42, 0.396, 10.003], [7.364, 10.189, 11.176], [1.689, 9.894, 7.247], [1.978, 3.761, 7.513], [0.21, 4.027, 10.921], [6.046, 6.605, 11.057], [3.549, 8.567, 5.967], [7.71, 10.076, 7.904], [3.201, 8.818, 12.668], [1.232, 5.215, 11.196], [2.926, 2.761, 8.382], [8.186, 3.61, 5.218], [1.425, 3.113, 6.128], [5.914, 8.453, 9.345], [5.317, 9.891, 14.591], [9.967, 9.551, 16.211], [5.537, 8.101, 10.886], [9.146, 2.685, 12.334], [6.717, 3.08, 13.745], [1.304, 6.793, 13.71], [9.304, 6.249, 5.474], [7.235, 2.443, 5.892], [7.643, 9.903, 6.293], [7.726, 0.898, 5.602], [8.658, 3.115, 9.667], [2.596, 4.543, 11.705], [0.268, 4.088, 5.558], [0.856, 7.983, 5.659], [8.342, 4.766, 21.73], [6.467, 3.342, 16.762], [1.798, 3.013, 21.354], [9.163, 4.678, 17.962], [8.339, 1.267, 21.725], [0.326, 10.014, 19.968], [9.712, 8.264, 20.255], [1.758, 1.137, 18.091], [6.959, 1.081, 17.964], [0.324, 3.016, 19.966], [5.532, 7.901, 16.552], [4.66, 9.953, 16.19], [1.587, 4.966, 17.575], [3.049, 10.021, 19.77], [1.249, 5.529, 14.734], [1.798, 10.014, 21.356], [1.798, 6.513, 21.349], [7.049, 6.514, 21.357], [4.95, 4.811, 14.125], [2.678, 3.031, 17.681], [4.464, 8.266, 20.252], [2.856, 10.02, 17.502], [3.092, 8.266, 21.722], [8.465, 10.127, 17.533], [8.332, 6.642, 17.669], [7.189, 8.508, 17.485], [7.045, 3.014, 21.354], [3.991, 2.94, 16.144], [8.285, 2.794, 17.401], [0.089, 4.724, 16.124], [0.649, 1.265, 21.782], [0.026, 0.34, 11.132], [3.092, 4.764, 21.72], [9.712, 1.264, 20.254], [8.211, 1.927, 14.153], [5.901, 8.268, 21.782], [5.574, 3.013, 19.964], [6.126, 0.776, 14.713], [9.659, 1.314, 18.128], [9.019, 3.52, 15.534], [5.533, 1.504, 16.619], [3.051, 6.516, 19.766], [4.02, 6.533, 16.148], [5.577, 6.516, 19.968], [4.46, 1.264, 20.254], [0.651, 4.767, 21.78], [9.541, 8.299, 18.226], [8.3, 10.015, 19.771], [7.047, 10.014, 21.354], [9.71, 4.765, 20.255], [8.342, 8.264, 21.728], [5.077, 4.734, 16.083], [0.651, 8.262, 21.78], [2.769, 6.564, 17.724], [0.623, 9.911, 14.551], [8.324, 1.141, 16.005], [9.873, 6.672, 16.43], [1.626, 8.211, 17.373], [4.118, 4.749, 18.077], [8.299, 6.514, 19.772], [0.327, 6.514, 19.96], [5.9, 4.764, 21.779], [4.183, 1.239, 18.088], [2.083, 10.441, 15.726], [4.463, 4.764, 20.25], [5.898, 1.264, 21.78], [3.045, 3.01, 19.767], [3.091, 1.266, 21.73], [0.879, 2.84, 16.608], [8.296, 3.018, 19.77], [4.176, 8.27, 18.114], [5.578, 10.015, 19.961], [2.096, 1.842, 11.599], [0.51, 1.58, 17.387], [0.036, 8.177, 16.933], [6.601, 6.107, 16.695], [9.571, 1.071, 12.19], [0.37, 7.996, 14.212], [1.493, 0.517, 11.689], [10.043, 0.844, 13.731]]}, "structure_after_r2SCAN": {"cell_angstrom": [10.5, 10.5, 27.0], "elements": "O O O Si O O Si Si O O O O O O Si O O Si Si O O O Si O O Si Si Si Si O O O Si Si O O O O O O O O O Si O Si O O O O O O Si Si Si O Si O Si O Si O O Si O Si Si O O O O O O O Hf O O O Hf O O O Hf O O O O Hf Hf Hf O Hf Hf Hf O Hf Hf O Hf O Hf Hf O O O Hf Hf O O O O O Hf O O O Hf O O O Hf Hf O Hf O Hf Hf O O O O O O O O O Hf O O O O O O O O Be Be O Be O Be O", "tags": "00101011101100111000011000001111010101111000110011001100011111110000110021212221121112122211212111211121221221111212221222212111111222112222121211111111", "positions_angstrom": [[1.993, 1.491, 8.812], [4.124, 2.274, 7.415], [2.814, 7.352, 13.428], [9.264, 4.665, 5.891], [8.024, 0.529, 12.303], [5.684, 2.677, 5.384], [6.178, 9.916, 8.688], [3.127, 2.959, 11.391], [8.578, 9.407, 10.321], [8.797, 4.752, 7.446], [4.216, 9.664, 13.459], [1.257, 5.91, 9.716], [2.145, 7.383, 7.875], [10.11, 0.345, 8.568], [6.79, 5.189, 10.741], [6.134, 8.29, 14.678], [3.56, 3.188, 9.804], [0.971, 0.713, 7.805], [4.201, 2.12, 5.81], [4.209, 0.537, 5.447], [8.827, 8.846, 5.901], [4.264, 2.642, 12.518], [10.074, 9.825, 9.882], [0.707, 1.694, 6.522], [6.186, 9.282, 5.88], [2.077, 8.446, 6.643], [9.853, 7.606, 6.21], [4.667, 9.713, 6.268], [5.471, 3.609, 12.979], [3.984, 8.29, 11.245], [8.313, 5.042, 11.327], [6.811, 4.844, 9.144], [0.854, 7.152, 8.84], [9.175, 3.668, 11.086], [7.365, 2.613, 7.515], [5.918, 4.121, 11.525], [4.688, 10.034, 7.857], [1.887, 9.663, 12.539], [0.728, 6.231, 12.232], [0.558, 8.521, 9.777], [6.432, 9.027, 11.828], [10.065, 7.369, 7.837], [2.804, 2.816, 5.236], [7.881, 3.848, 8.432], [6.418, 0.374, 9.997], [7.374, 10.151, 11.142], [1.689, 9.894, 7.247], [1.978, 3.761, 7.513], [0.218, 3.98, 10.862], [6.078, 6.576, 11.067], [3.549, 8.567, 5.967], [7.71, 10.076, 7.904], [3.214, 8.708, 12.623], [1.236, 5.163, 11.151], [2.926, 2.761, 8.382], [8.186, 3.61, 5.218], [1.425, 3.113, 6.128], [5.936, 8.429, 9.319], [5.368, 9.694, 14.537], [10.042, 9.379, 16.178], [5.557, 8.061, 10.853], [9.192, 2.623, 12.312], [6.715, 2.9, 13.704], [1.331, 6.667, 13.666], [9.304, 6.249, 5.474], [7.235, 2.443, 5.892], [7.643, 9.903, 6.293], [7.726, 0.898, 5.602], [8.648, 3.089, 9.656], [2.581, 4.483, 11.706], [0.268, 4.088, 5.558], [0.856, 7.983, 5.659], [8.41, 4.537, 21.663], [6.549, 3.126, 16.722], [1.866, 2.784, 21.287], [9.251, 4.469, 17.911], [8.407, 1.037, 21.659], [0.394, 9.785, 19.902], [9.78, 8.034, 20.188], [1.826, 0.908, 18.028], [7.034, 0.868, 17.923], [0.392, 2.786, 19.9], [5.6, 7.678, 16.473], [4.724, 9.736, 16.138], [1.671, 4.744, 17.486], [3.117, 9.792, 19.704], [1.299, 5.379, 14.661], [1.866, 9.785, 21.289], [1.866, 6.283, 21.283], [7.117, 6.284, 21.291], [5.016, 4.688, 14.102], [2.743, 2.802, 17.609], [4.532, 8.037, 20.185], [2.924, 9.799, 17.437], [3.16, 8.037, 21.655], [8.522, 9.912, 17.469], [8.404, 6.427, 17.6], [7.266, 8.288, 17.388], [7.113, 2.784, 21.288], [4.067, 2.721, 16.087], [8.365, 2.585, 17.354], [0.163, 4.527, 16.048], [0.717, 1.036, 21.715], [0.051, 0.293, 11.117], [3.16, 4.534, 21.653], [9.78, 1.035, 20.188], [8.254, 1.8, 14.12], [5.969, 8.038, 21.716], [5.642, 2.784, 19.897], [6.189, 0.568, 14.67], [9.73, 1.093, 18.07], [9.073, 3.349, 15.477], [5.616, 1.289, 16.572], [3.119, 6.286, 19.699], [4.09, 6.309, 16.1], [5.645, 6.286, 19.901], [4.528, 1.034, 20.188], [0.719, 4.538, 21.713], [9.611, 8.077, 18.163], [8.368, 9.785, 19.704], [7.115, 9.785, 21.287], [9.778, 4.535, 20.188], [8.41, 8.035, 21.661], [5.163, 4.515, 16.047], [0.719, 8.032, 21.714], [2.839, 6.351, 17.657], [0.66, 9.78, 14.495], [8.367, 0.951, 15.952], [9.94, 6.464, 16.363], [1.687, 7.989, 17.317], [4.186, 4.522, 18.022], [8.367, 6.285, 19.705], [0.395, 6.284, 19.894], [5.968, 4.535, 21.712], [4.256, 1.015, 18.025], [2.143, 10.216, 15.672], [4.531, 4.535, 20.183], [5.966, 1.034, 21.714], [3.113, 2.78, 19.7], [3.159, 1.036, 21.663], [0.926, 2.618, 16.556], [8.364, 2.788, 19.703], [4.253, 8.042, 18.049], [5.646, 9.786, 19.895], [2.112, 1.772, 11.592], [0.574, 1.353, 17.334], [0.101, 7.979, 16.865], [6.67, 5.891, 16.645], [9.608, 1.018, 12.167], [0.41, 7.862, 14.205], [1.51, 0.446, 11.688], [10.089, 0.739, 13.696]]}, "run_times": ["melt and quench of 2 cells with the learned potential PET-MAD, 64 runs (152 atoms): 2,042 to 4,110 s each on 4 vCPUs (AMD EPYC, Intel Xeon).", "r²SCAN relaxation, 128 runs (152 atoms): 95 to 919 s each on 16 vCPUs (AMD EPYC, Intel Xeon).", "HSE06 single point, 4 runs (152 atoms): 384 to 696 s each on 16 vCPUs (AMD EPYC, Intel Xeon)."]}